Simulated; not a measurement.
{"formula": "Ti4VNi3", "space_group": "P4/mmm", "property": "relaxed structure and formation energy", "method": {"name": "r²SCAN", "program": "dft", "known_error": "On magnetic metals in our tests, it missed measured formation enthalpies by 0.08 eV per atom and volumes by 2% on average. Its competing phases and elements may have used any of our builds. Put on one zero, their energies agreed within 0.13 meV per atom in nine of ten, but about one magnetic run in fifty ended in another state."}, "notes": ["A learned potential took the relaxation's first steps, and DFT finished it. No distortion of lower symmetry was looked for, except any that an order of spins or orbitals brings, so the crystal may be unstable against one.", "The hull is built from a list of measured and predicted phases of these elements, in the same method. Most of those were relaxed by a learned potential and then loosely by DFT, which in a few left the potential's cell as it was.", "In our tests the cohesive energies of 22 transition metals missed by 0.4 eV per atom on average, and a compound carries its elements' errors in proportion.", "The states at the Fermi level are averaged over about 0.1 eV.", "A label such as Ti1 counts that element's sites, in the structure's order.", "The formation energy is relative to ω-Ti (lower in r²SCAN than its usual form), bcc V and ferromagnetic fcc Ni.", "Our list of phases has no other structure of this formula, so none was compared.", "r²SCAN can give a metal moments that are too large, or that the real one lacks, and can choose the wrong order."], "caution": "Some of these results are doubtful; see the notes after them.", "values": {"formation_energy_eV_per_atom": -0.258, "energy_above_hull_meV_per_atom": 49, "cohesive_energy_eV_per_atom": 4.93, "band_gap_eV": 0.0, "states_at_fermi_level_per_eV_per_atom": 1.12, "unenhanced_sommerfeld_coefficient_mJ_per_K2_per_mol_of_atoms": 2.64, "density_g_per_cm3": 6.24, "volume_Å3_per_atom": 13.91, "magnetic_order": "antiferromagnetic", "kind_of_order_is_decided_in_this_method": false, "net_moment_μB_per_formula_unit": 0.0, "dimensions_of_bonding": 3, "is_polar": false, "nearest_neighbours_Å": {"Ti–Ni": 2.59, "Ti–V": 2.7}, "neighbours": {"Ti1": "4 Ni at 2.62 Å, 4 V at 2.70 Å and 6 Ti (1 at 2.93, 4 at 3.05 and 1 at 3.26 Å)", "Ti2": "8 Ni at 2.59 Å and 6 Ti (1 at 2.87, 1 at 2.93 and 4 at 3.05 Å)", "V": "8 Ti at 2.70 Å, 4 V at 3.05 Å and 2 Ni at 3.12 Å", "Ni1": "8 Ti at 2.59 Å and 6 Ni (2 at 2.88 and 4 at 3.05 Å)", "Ni2": "8 Ti (4 at 2.59 and 4 at 2.62 Å), 5 Ni (1 at 2.88 and 4 at 3.05 Å) and 1 V at 3.12 Å"}, "lowest_mixture_of_other_formulas": [{"formula": "TiNi", "space_group": "Cmcm", "share_of_atoms": 0.5, "formation_energy_eV_per_atom": -0.4, "structure_is_from": "the Materials Project"}, {"formula": "Ti2V2Ni", "space_group": "I4/mmm", "share_of_atoms": 0.312, "formation_energy_eV_per_atom": -0.177, "structure_is_from": "Alexandria"}, {"formula": "Ti2Ni", "space_group": "Fd-3m", "share_of_atoms": 0.188, "formation_energy_eV_per_atom": -0.28, "structure_is_from": "the Materials Project"}], "energy_above_that_mixture_meV_per_atom": 49}, "structure": {"cell": {"a": 3.046, "c": 11.996}, "sites": [["Ti", "2g", 0, 0, 0.1357], ["Ti", "2g", 0, 0, 0.3804], ["V", "1c", 0.5, 0.5, 0], ["Ni", "1d", 0.5, 0.5, 0.5], ["Ni", "2h", 0.5, 0.5, 0.26]], "relaxed_in": "r²SCAN", "before_relaxation": {"source": "a calculated one from the Alexandria database", "space_group": "P4/mmm", "cell": {"a": 2.998, "c": 12.468}, "sites": [["Ti", "2g", 0, 0, 0.1302], ["Ti", "2g", 0, 0, 0.3785], ["V", "1c", 0.5, 0.5, 0], ["Ni", "1d", 0.5, 0.5, 0.5], ["Ni", "2h", 0.5, 0.5, 0.2551]]}}, "notes_on_the_results": {"notes": ["The magnetic order is undecided, since the lowest states are too close to rank with confidence."]}, "run_times": {"relaxation_and_ground_state": ["The learned potential PET-OMat, first guess at the structure, which DFT may not use (8 atoms): 10 s on 4 vCPUs (AMD EPYC).", "r²SCAN single point, 13 runs: from 10 s (8 atoms, 392 k-points, light settings) to 54 s (16 atoms, 200 k-points, spin-polarised, light settings) on 4 vCPUs, summing to 5.5 min.", "r²SCAN single point, 7 runs (spin-polarised): from 18 s (16 atoms, 200 k-points, light settings) to 2.2 min (32 atoms, 200 k-points, light settings) on 16 vCPUs (AMD EPYC), summing to 6.5 min.", "r²SCAN relaxation, 5 runs (spin-polarised): from 10 s (8 atoms, 324 k-points, 4 steps) to 79 s (32 atoms, 81 k-points, 6 steps) on 16 vCPUs (AMD EPYC), summing to 3.2 min.", "r²SCAN single point with band energies (16 atoms, 512 k-points, bands at 121 k-points, spin-polarised): 41 s on 16 vCPUs (AMD EPYC).", "Together these used 3.1 vCPU-hours."]}}